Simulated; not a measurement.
{"material": "amorphous SiO₂/largely crystalline HfO₂ with an oxide layer of 75% Ga and 25% La", "family": "dipole layers between amorphous silica and largely crystalline hafnia", "design": {"dopant": "Ga", "codopant": "La", "share": 25}, "added_cations_1e14_per_cm2": {"Ga": 5.44, "La": 1.81}, "method": "Learned potentials made this structure. NEP89 quenched the two films, and PET-MAD relaxed them, and then, with every mass set to 25 u, melted the middle of the stack at 5000 K, held it at 3200 K for 4.5 ps, cooled it to 1400 K in 9 ps and then to 100 K, and relaxed it. r²SCAN at 500 eV (PAW, Γ point, dipole correction) then relaxed it for up to 12 steps, towards 0.12 eV/Å. Atoms tagged 0 stayed where the potentials put them, and those tagged 2 moved as one body. The undoped stacks' and crystalline oxides' values were calculated beforehand in the DFT code, with the same PAW files. A threshold shift is the vacuum step of a blank, which is the same stack with a layer of HfO₂, less this stack's.", "check_against_measurements": "This method missed its check: for six elements, differences between mean shifts were 0.32 V off, where 0.25 was allowed and predicting no change gives 0.44. That supports a large change's direction, and not its size. The other quantities are unchecked. No measured shift was compared for Ga.", "limits": "There is no silicon channel, gate metal or fixed charge, and the layer was put at the interface by hand. The potentials have no explicit long-range electrostatics. PET-MAD's energies favour large dipoles more than r²SCAN's do, so it probably exaggerates differences between layers. The slab's free faces can set its gap. The melt's height is fixed by an assumed volume for each oxide, which the added thickness mostly repeats.", "note": "This is one small glass. Its step scatters from glass to glass by 0.6 to 1.2 V, depending on the layer, so only the mean of many is a prediction. A state's shares are as the DFT code divides it among the atoms, and another division would give other shares.", "zero_of_the_shifts": "The blank only adds HfO₂ to HfO₂, which should shift nothing, yet its vacuum step lies 0.26 ± 0.05 V from that of the stack with no layer, for an unknown cause. So the zero of these shifts is unsure by about that much, and those from the blank were mostly more negative than the measured ones. This layer's mean shift is negative from the blank and positive from the stack with no layer, so the calculation doesn't show which way it moves a threshold.", "threshold_shift_of_all_cells_V": {"mean": -0.151, "standard_error": 0.07, "cells": 128, "mean_from_the_stack_with_no_layer": 0.114}, "r2SCAN": {"vacuum_step_hafnia_less_silica_eV": -1.82, "slab_gap_eV": 4.205, "highest_filled_state_shares": {"Si": 0.0, "O": 0.95, "Hf": 0.05, "La": 0.0, "Ga": 0.0}, "lowest_empty_state_shares": {"Si": 0.02, "O": 0.56, "Hf": 0.09, "La": 0.03, "Ga": 0.29}, "threshold_shift_V": -0.262, "largest_force_left_eV_per_angstrom": 0.101, "dopants": {"Ga": {"effective_coordination_number": 3.83, "oxygen_bond_angstrom": 1.844, "share_of_its_oxygens_on_Si": 0.39, "share_of_its_oxygens_on_Hf": 0.44}, "La": {"effective_coordination_number": 6.57, "oxygen_bond_angstrom": 2.49, "share_of_its_oxygens_on_Si": 0.14, "share_of_its_oxygens_on_Hf": 0.71}}, "Si_O_Si_bridges": 43, "oxygens_on_one_Si": 11, "O_O_bonds": 0}, "structure_from_the_learned_potentials": {"cell_angstrom": [10.5, 10.5, 29.0], "elements": "Si Si Si O O Si O Si O O O O O Si O Si O Si O O O Si O O Si O O O O O Si Si Si O Si Si O Si O O O O Si O Si O O O O O Si Si O O O Si Si O O O Si O O Si O O O O O O O O Hf O O O Hf O O O O O O O O O O O Hf Hf O O O O Hf O Hf Hf Hf Hf Hf O O O O Hf O Hf O Hf Hf O O O O Hf O O Hf O Hf Hf Hf O O Hf Hf O Hf Hf O O O O Hf O O O O O O O O O La O O Ga Ga O O O Ga Ga O Ga O O Ga O O O O La", "tags": "10000010011110101010001000001111110011000001101000111111111011110110100012221221221222211111122111212121121212221121112221122111221221211122122111111111111111111111", "positions_angstrom": [[4.958, 5.978, 13.283], [4.351, 6.326, 8.882], [2.448, 8.462, 8.033], [2.838, 4.144, 6.193], [7.627, 9.33, 5.335], [5.653, 1.527, 7.782], [5.33, 0.576, 9.019], [7.677, 0.293, 6.03], [6.146, 0.677, 6.463], [1.83, 4.661, 10.643], [7.196, 8.806, 11.335], [5.926, 4.753, 12.743], [5.318, 7.393, 12.584], [7.079, 5.138, 6.135], [9.334, 2.165, 12.1], [1.261, 4.443, 6.443], [4.027, 5.98, 10.433], [0.442, 7.311, 6.384], [4.686, 9.147, 10.738], [1.574, 8.473, 6.65], [0.241, 3.421, 5.642], [9.214, 2.897, 5.958], [9.053, 7.318, 12.432], [8.537, 1.519, 5.299], [8.112, 7.9, 5.965], [5.745, 7.101, 8.724], [7.882, 7.853, 7.586], [10.353, 6.924, 7.834], [9.958, 3.679, 10.041], [8.359, 3.002, 14.291], [0.067, 7.564, 9.321], [10.09, 2.198, 10.67], [8.4, 7.804, 11.027], [0.06, 6.176, 10.111], [7.291, 6.694, 8.575], [4.309, 4.074, 6.872], [5.729, 9.951, 13.145], [9.645, 3.224, 13.258], [3.362, 9.729, 8.381], [4.557, 2.524, 7.184], [8.149, 4.062, 5.574], [8.451, 0.153, 7.447], [8.473, 1.536, 8.316], [9.516, 8.523, 10.092], [4.145, 10.262, 9.703], [7.405, 5.312, 7.727], [1.446, 8.384, 9.308], [3.285, 7.091, 7.947], [7.002, 2.208, 8.386], [9.685, 7.836, 5.531], [5.704, 8.839, 11.978], [9.301, 6.157, 13.514], [7.878, 6.584, 10.067], [3.464, 5.459, 12.827], [7.867, 3.026, 17.9], [8.28, 3.023, 16.111], [2.69, 1.879, 11.511], [9.247, 1.21, 9.709], [0.555, 3.192, 13.943], [4.376, 4.826, 8.306], [3.27, 4.818, 11.318], [5.309, 6.142, 14.867], [3.629, 3.225, 11.381], [0.595, 4.729, 9.626], [0.984, 4.418, 8.062], [1.15, 1.96, 10.973], [2.776, 1.366, 13.011], [9.368, 2.627, 7.556], [9.28, 4.32, 16.318], [7.318, 6.586, 5.401], [1.026, 5.926, 5.805], [5.529, 4.662, 5.946], [1.272, 9.892, 19.619], [3.738, 6.431, 21.879], [6.225, 1.185, 23.638], [3.738, 9.931, 21.88], [6.51, 2.968, 19.575], [6.268, 6.432, 21.681], [1.021, 6.427, 21.702], [5.088, 4.679, 19.914], [6.224, 4.683, 23.635], [3.426, 1.177, 23.698], [7.598, 1.262, 19.758], [8.665, 8.179, 23.701], [0.98, 4.678, 23.658], [6.225, 8.188, 23.631], [8.995, 2.924, 21.886], [8.937, 1.554, 16.295], [6.419, 9.88, 19.556], [6.837, 6.851, 16.088], [7.616, 8.114, 19.775], [5.17, 2.779, 17.97], [3.67, 4.079, 16.123], [6.267, 9.938, 21.677], [2.277, 6.428, 23.281], [4.765, 1.255, 15.35], [1.338, 6.438, 19.484], [9.128, 4.714, 18.403], [10.112, 1.176, 22.181], [9.05, 1.172, 18.334], [7.518, 9.929, 23.266], [5.161, 8.125, 19.979], [1.022, 9.929, 21.7], [5.122, 1.245, 20.086], [10.388, 4.754, 20.013], [2.277, 2.927, 23.281], [1.553, 1.105, 15.627], [10.11, 4.676, 22.184], [10.35, 8.208, 19.959], [7.518, 6.429, 23.268], [2.277, 9.928, 23.282], [8.994, 9.927, 21.884], [10.401, 6.433, 17.901], [2.418, 1.13, 19.996], [6.27, 2.927, 21.678], [1.297, 2.908, 19.66], [3.554, 9.499, 15.129], [6.086, 8.615, 15.985], [7.518, 2.926, 23.267], [3.425, 8.178, 23.698], [4.856, 4.681, 22.162], [3.799, 4.662, 18.19], [6.369, 6.451, 19.546], [1.022, 2.923, 21.699], [3.74, 2.93, 21.882], [8.995, 8.244, 18.34], [3.832, 1.164, 18.538], [5.31, 6.243, 17.713], [4.855, 8.182, 22.16], [4.858, 1.181, 22.161], [2.351, 8.176, 19.477], [0.981, 8.18, 23.658], [8.664, 4.676, 23.699], [0.087, 6.293, 14.47], [10.111, 8.179, 22.183], [6.699, 3.677, 15.751], [10.364, 1.133, 20.007], [7.91, 9.947, 18.114], [0.982, 1.18, 23.658], [8.668, 1.175, 23.7], [10.405, 9.997, 17.952], [8.995, 6.428, 21.889], [3.424, 4.68, 23.696], [5.075, 10.123, 18.089], [3.701, 8.201, 17.307], [2.523, 6.12, 17.744], [3.245, 0.774, 10.505], [1.148, 10.103, 16.533], [7.098, 4.374, 13.996], [8.801, 7.921, 16.259], [7.636, 4.684, 19.807], [2.469, 10.262, 17.878], [5.349, 9.88, 14.896], [5.045, 2.913, 16.054], [1.352, 8.345, 16.183], [3.038, 0.686, 14.601], [2.413, 4.68, 19.782], [9.273, 4.738, 12.722], [10.478, 7.185, 16.037], [7.929, 6.024, 14.464], [2.622, 2.826, 18.073], [7.802, 6.387, 17.942], [10.455, 2.96, 18.16], [1.258, 3.499, 15.986]]}, "structure_after_r2SCAN": {"cell_angstrom": [10.5, 10.5, 29.0], "elements": "Si Si Si O O Si O Si O O O O O Si O Si O Si O O O Si O O Si O O O O O Si Si Si O Si Si O Si O O O O Si O Si O O O O O Si Si O O O Si Si O O O Si O O Si O O O O O O O O Hf O O O Hf O O O O O O O O O O O Hf Hf O O O O Hf O Hf Hf Hf Hf Hf O O O O Hf O Hf O Hf Hf O O O O Hf O O Hf O Hf Hf Hf O O Hf Hf O Hf Hf O O O O Hf O O O O O O O O O La O O Ga Ga O O O Ga Ga O Ga O O Ga O O O O La", "tags": "10000010011110101010001000001111110011000001101000111111111011110110100012221221221222211111122111212121121212221121112221122111221221211122122111111111111111111111", "positions_angstrom": [[4.73, 6.026, 13.249], [4.351, 6.326, 8.882], [2.448, 8.462, 8.033], [2.838, 4.144, 6.193], [7.627, 9.33, 5.335], [5.653, 1.527, 7.782], [5.279, 0.632, 9.046], [7.677, 0.293, 6.03], [6.146, 0.677, 6.463], [1.784, 4.631, 10.577], [7.118, 8.809, 11.399], [5.693, 4.814, 12.686], [5.164, 7.446, 12.616], [7.079, 5.138, 6.135], [9.164, 2.169, 12.061], [1.261, 4.443, 6.443], [3.998, 5.967, 10.425], [0.442, 7.311, 6.384], [4.642, 9.169, 10.726], [1.574, 8.473, 6.65], [0.241, 3.421, 5.642], [9.214, 2.897, 5.958], [8.948, 7.328, 12.469], [8.537, 1.519, 5.299], [8.112, 7.9, 5.965], [5.745, 7.101, 8.724], [7.882, 7.853, 7.586], [10.353, 6.924, 7.834], [9.887, 3.691, 10.038], [8.059, 2.993, 14.262], [0.042, 7.567, 9.333], [10.006, 2.213, 10.676], [8.335, 7.827, 11.045], [0.018, 6.175, 10.114], [7.291, 6.694, 8.575], [4.309, 4.074, 6.872], [5.554, 9.976, 13.183], [9.352, 3.229, 13.236], [3.362, 9.729, 8.381], [4.557, 2.524, 7.184], [8.149, 4.062, 5.574], [8.451, 0.153, 7.447], [8.473, 1.536, 8.316], [9.486, 8.52, 10.124], [4.098, 10.299, 9.713], [7.405, 5.312, 7.727], [1.431, 8.375, 9.302], [3.285, 7.091, 7.947], [7.002, 2.208, 8.386], [9.685, 7.836, 5.531], [5.606, 8.874, 12.004], [9.016, 6.143, 13.544], [7.842, 6.6, 10.083], [3.248, 5.524, 12.77], [7.395, 3.048, 17.888], [7.859, 3.016, 16.095], [2.594, 1.896, 11.518], [9.228, 1.192, 9.702], [0.254, 3.236, 13.94], [4.376, 4.826, 8.306], [3.194, 4.817, 11.284], [4.99, 6.121, 14.851], [3.56, 3.226, 11.398], [0.531, 4.727, 9.601], [0.984, 4.418, 8.062], [1.057, 1.972, 10.982], [2.604, 1.438, 13.037], [9.368, 2.627, 7.556], [8.823, 4.335, 16.324], [7.318, 6.586, 5.401], [1.026, 5.926, 5.805], [5.529, 4.662, 5.946], [0.795, 9.921, 19.611], [3.227, 6.463, 21.873], [5.714, 1.217, 23.632], [3.227, 9.963, 21.875], [6.023, 2.996, 19.569], [5.756, 6.464, 21.676], [0.509, 6.459, 21.697], [4.593, 4.701, 19.918], [5.713, 4.715, 23.63], [2.914, 1.21, 23.693], [7.104, 1.299, 19.765], [8.154, 8.211, 23.696], [0.468, 4.71, 23.653], [5.714, 8.22, 23.626], [8.483, 2.956, 21.881], [8.482, 1.542, 16.306], [5.925, 9.905, 19.554], [6.454, 6.882, 16.058], [7.121, 8.136, 19.778], [4.717, 2.812, 17.95], [3.246, 4.11, 16.122], [5.756, 9.97, 21.672], [1.765, 6.461, 23.276], [4.341, 1.245, 15.425], [0.858, 6.456, 19.486], [8.64, 4.74, 18.401], [9.601, 1.208, 22.176], [8.562, 1.201, 18.351], [7.006, 9.962, 23.26], [4.663, 8.148, 19.976], [0.51, 9.962, 21.695], [4.617, 1.282, 20.074], [9.893, 4.793, 20.011], [1.765, 2.959, 23.276], [1.124, 1.133, 15.6], [9.598, 4.708, 22.178], [9.85, 8.25, 19.959], [7.006, 6.461, 23.263], [1.765, 9.961, 23.277], [8.483, 9.959, 21.879], [9.933, 6.466, 17.903], [1.935, 1.154, 19.978], [5.758, 2.96, 21.673], [0.825, 2.938, 19.657], [3.17, 9.496, 15.052], [5.634, 8.612, 16.002], [7.006, 2.958, 23.262], [2.914, 8.211, 23.692], [4.345, 4.713, 22.157], [3.34, 4.706, 18.186], [5.876, 6.48, 19.542], [0.511, 2.955, 21.694], [3.229, 2.962, 21.877], [8.51, 8.275, 18.353], [3.355, 1.195, 18.509], [4.831, 6.258, 17.715], [4.344, 8.214, 22.154], [4.346, 1.213, 22.156], [1.852, 8.202, 19.458], [0.47, 8.212, 23.653], [8.152, 4.708, 23.694], [-0.251, 6.204, 14.583], [9.599, 8.211, 22.178], [6.303, 3.62, 15.658], [9.87, 1.16, 20.006], [7.432, 9.973, 18.138], [0.47, 1.212, 23.653], [8.156, 1.207, 23.695], [9.929, 10.034, 17.945], [8.484, 6.46, 21.884], [2.912, 4.712, 23.691], [4.593, 10.139, 18.091], [3.229, 8.219, 17.256], [2.026, 6.127, 17.725], [3.169, 0.772, 10.537], [0.661, 10.161, 16.527], [6.823, 4.376, 13.947], [8.37, 7.944, 16.256], [7.146, 4.706, 19.802], [1.992, 10.297, 17.858], [4.968, 9.91, 14.88], [4.623, 2.945, 16.031], [0.892, 8.41, 16.167], [2.629, 0.698, 14.621], [1.935, 4.713, 19.79], [8.952, 4.741, 12.72], [10.054, 7.21, 16.073], [7.602, 6.054, 14.435], [2.16, 2.871, 18.077], [7.337, 6.421, 17.953], [9.988, 2.991, 18.167], [0.85, 3.58, 15.997]]}, "run_times": ["melt and quench of 2 cells with the learned potential PET-MAD, 64 runs (164 atoms): 2,254 to 5,695 s each on 4 vCPUs (AMD EPYC, Intel Xeon).", "r²SCAN relaxation, 128 runs (164 atoms): 129 to 1,368 s each on 16 vCPUs (AMD EPYC, Intel Xeon).", "HSE06 single point, 4 runs (164 atoms): 398 to 776 s each on 16 vCPUs (AMD EPYC)."]}